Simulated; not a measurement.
{"formula": "CaFe3Al9", "space_group": "C2/m", "property": "magnetocrystalline anisotropy and orbital moments", "method": {"name": "r²SCAN with spin–orbit coupling, in the projected form, by second variation, summed by tetrahedra, without the spins' canting", "program": "dft", "known_error": "On 20 ferromagnetic metals in our tests, given their measured structures and orders, it had the measured easy direction for 16 and the anisotropy constant within a factor of two for 10, but another order can reverse its sign. r²SCAN has no unique form for spins that can tilt. On 60 random magnets with small cells, in the DFT code but with smearing, older PAW data and coarser k-meshes, the spin–orbit part in its multicollinear form, which we trust less, differed from the projected form's by a median of 21%, and had the other sign for 6."}, "notes": ["The anisotropy field is 2K/M, the magnetic hardness is √(K/μ₀M²), and the bound on the energy product is for a coercivity as large as that field.", "The anisotropy is for 0 K, and includes the dipolar energy. We haven't tested the orbital moments against measurements.", "An element's sites are numbered as they come in the structure.", "The remaining notes are on the crystal's structure and ground state.", "r²SCAN puts the magnetic metals Cr, Fe and Co too low in energy beside many of their compounds, so one that has been made can seem unstable, most of all where that element is among its competing phases.", "r²SCAN can give a metal moments that are too large, or that the real one lacks, and can choose the wrong order."], "values": {"anisotropy_constant_MJ_per_m3": 0.071, "anisotropy_energy_meV_per_magnetic_atom": 0.029, "easy_axis": "b", "hard_axis": "[1 0 −0.22]", "direction_is_clear_of_the_k_point_error": true, "anisotropy_field_T": 0.59, "magnetic_hardness_parameter": 0.98, "bound_on_the_energy_product_kJ_per_m3": 18, "spin_magnetisation_T": 0.3, "orbital_moments_μB": {"spins along b": {"Fe1": 0.051, "Fe2": 0.053}, "spins along [0.79 0 1]": {"Fe1": 0.049, "Fe2": 0.053}}}, "structure": {"cell": {"a": 5.023, "b": 12.634, "c": 6.683, "beta": 110.87}, "sites": [["Ca", "2a", 0, 0, 0], ["Fe", "2d", 0, 0.5, 0.5], ["Fe", "4e", 0.25, 0.25, 0], ["Al", "2c", 0, 0, 0.5], ["Al", "8j", 0.0955, 0.3853, 0.2181], ["Al", "8j", 0.1714, 0.177, 0.3384]], "relaxed_in": "r²SCAN", "starting_structure": "a calculated one, made by putting other elements into a structure from the Materials Project or the Crystallography Open Database and relaxing it with the learned potential PET-OMat"}, "ground_state": {"method": "r²SCAN", "program": "dft", "energy_above_hull_meV_per_atom": 1, "magnetic_order": "ferromagnetic"}, "notes_on_the_results": {"notes": ["Spin–orbit coupling is added to the collinear state by second variation. In r²SCAN the spin moments within atomic spheres are Ca −0.04, Fe1 1.81, Fe2 2.07, Al2 −0.04, Al3 −0.04 μB.", "The easiest direction is b. Spins along [0.79 0 1] cost 0.0291 meV per magnetic atom more, and along [1 0 −0.22], the hardest, 0.1106. The barrier between the first two is K = 0.071 MJ/m³, to within about 0.008 from the k-points and how they are summed.", "In meV per magnetic atom, the energy along [0.79 0 1] less that along b is made of +0.0336 from spin–orbit coupling in second variation with smearing, −0.0037 from removing the smearing and −0.0009 from the dipolar fields between the atoms (without a sample's shape). Half the change in each element's spin–orbit energy is Ca +0.0002, Fe +0.0322, Al +0.0007. That splits what two elements cause together equally between them, and would add up to the first part if second order were exact.", "Orbital moments are means over a site's atoms, projected on orthogonalised (Löwdin) atomic orbitals, in second variation, and positive where parallel to the atom's spin.", "The dipolar part is summed over the spin density of the run without spin–orbit coupling. It leaves out each atom's field on itself, taking an atom to be all the points that lie nearest to it. With touching spheres as the atoms, it would be −0.0011 meV per magnetic atom, in place of −0.0009.", "In its projected form, r²SCAN sees the spin density only along the direction that is being tested, so a tilt of the spins away from that direction has no exchange field. Symmetry lets the spins cant when they lie along some of these directions. The projected form leaves out the energy of that canting, which can exceed the whole anisotropy, and reverse its sign.", "The finest k-mesh has 1,920 points. The directions' energies are summed on it by tetrahedra, which have no smearing but converge more slowly with the k-mesh. The density, the spin and orbital moments and the elements' shares have a Gaussian smearing of 0.1 eV. The PAW data and the cutoff, of 561 eV, are the defaults of the DFT code."]}, "run_times": {"this_property": ["r²SCAN single point (13 atoms, 240 k-points, spin-polarised): 33 s on 4 vCPUs (Intel Xeon).", "NumPy and SciPy, dipolar sum over the spin density: 8 s on 4 vCPUs (Intel Xeon).", "r²SCAN single point with force-theorem magnetic anisotropy, continued from the converged state (13 atoms, 240 k-points, 1,920-point k-mesh for the non-self-consistent bands, spin-polarised): 5.8 min on 4 vCPUs (Intel Xeon).", "Together these used 26 vCPU-minutes."]}}